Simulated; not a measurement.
{"formula": "Na3B20", "space_group": "Cmmm", "property": "phonon spectrum", "method": {"name": "harmonic phonons by finite displacements in r²SCAN", "program": "The DFT code for the forces and phonopy 4.13 for the interpolation, with our own scripts for the force constants and sums", "known_error": "In our tests on crystals that r²SCAN makes metals without moments, the entropy at 298 K was typically 2% from the measured one and at worst 13% too low (13 crystals), the highest optical frequency at Γ, without any longitudinal shift, typically 4% and at worst 14% (14), and the zone's boundary wasn't tested."}, "notes": ["The force constants are from frozen waves at 8 distinct wavevectors, on a superlattice that is at least 11 Å across.", "The electrons are smeared by 0.15 eV, which weakens any anomaly that comes from the Fermi surface.", "The sums over the modes are given whether or not the crystal survives to each temperature, and leave out anharmonicity, thermal expansion and the electrons' part.", "The k-points can move a metal's low modes far: in our tests a denser mesh raised one by half in one metal, and made a large imaginary one real in another.", "An instability that the Fermi surface causes between the calculated wavevectors could be missed, as could a weak one to a uniform strain.", "The Debye temperature is that of a Debye spectrum with the same mean frequency, and can lie far from the usual one, which rests on the sound waves.", "The dispersion's lines are in the reciprocal axes of the conventional cell, and run from Γ up to the wave that doubles the primitive cell. A point with * is interpolated, which is least sure for the lowest branches, and can make a real mode imaginary.", "Wavevectors q are in the reciprocal axes of the conventional cell. After ≡ comes the shortest equivalent one."], "values": {"has_imaginary_modes": false, "highest_frequency_cm-1": 1262, "optical_frequencies_at_gamma_cm-1": [115, 120, 142, 153, 159, 176, 201, 204, 206, 227, 235, 298, 322, 372, 375, 395, 402, 407, 423, 440, 445, 463, 478, 487, 493, 493, 500, 536, 560, 561, 567, 591, 599, 602, 626, 628, 643, 654, 656, 660, 675, 740, 743, 748, 752, 760, 762, 800, 874, 890, 892, 925, 927, 938, 961, 998, 1059, 1079, 1092, 1120, 1121, 1123, 1157, 1178, 1180, 1262], "frequencies_at_zone_boundary_cm-1": {"q = (1, 0, 0) ≡ (0, 1, 0)": [86, 98, 111, 126, 127, 133, 155, 176, 190, 196, 204, 214, 227, 235, 294, 302, 330, 374, 380, 385, 396, 420, 437, 444, 450, 474, 492, 501, 503, 525, 540, 548, 561, 573, 583, 594, 597, 628, 653, 653, 658, 660, 670, 674, 703, 741, 742, 749, 772, 781, 787, 876, 883, 887, 923, 936, 939, 963, 999, 1060, 1084, 1089, 1099, 1135, 1142, 1145, 1177, 1181, 1250], "q = (1/2, 1/2, 1/2)": [101, 132, 138, 143, 148, 165, 186, 192, 197, 209, 238, 258, 300, 318, 322, 364, 364, 385, 391, 430, 437, 443, 466, 473, 480, 482, 488, 519, 521, 525, 555, 563, 575, 577, 586, 593, 599, 624, 643, 651, 652, 655, 663, 668, 732, 743, 745, 747, 757, 764, 798, 851, 863, 899, 912, 915, 974, 974, 994, 1008, 1028, 1029, 1092, 1135, 1138, 1162, 1170, 1179, 1181], "q = (1/2, 1/2, 0)": [103, 116, 147, 148, 151, 155, 175, 175, 193, 196, 201, 227, 228, 264, 309, 332, 337, 350, 385, 420, 423, 431, 435, 450, 454, 458, 487, 496, 517, 522, 524, 544, 559, 572, 578, 602, 608, 610, 637, 637, 646, 661, 664, 670, 671, 740, 767, 773, 777, 778, 798, 850, 887, 894, 914, 922, 975, 976, 998, 1000, 1081, 1082, 1106, 1123, 1142, 1149, 1170, 1171, 1245], "q = (0, 0, 1/2)": [103, 133, 138, 140, 152, 183, 184, 191, 197, 200, 204, 253, 263, 267, 298, 308, 350, 353, 363, 384, 454, 456, 482, 491, 492, 492, 511, 513, 532, 558, 558, 560, 567, 573, 602, 606, 608, 620, 625, 626, 633, 660, 681, 725, 739, 743, 744, 752, 758, 762, 763, 811, 875, 907, 929, 937, 949, 963, 995, 1028, 1032, 1072, 1101, 1105, 1121, 1175, 1177, 1180, 1200], "q = (1, 0, 1/2) ≡ (0, 1, 1/2)": [103, 132, 136, 139, 152, 183, 193, 195, 197, 222, 233, 259, 282, 301, 314, 321, 330, 344, 355, 367, 395, 429, 438, 445, 490, 511, 536, 543, 555, 557, 560, 575, 576, 582, 588, 596, 616, 621, 622, 646, 652, 660, 684, 703, 724, 738, 742, 751, 751, 759, 784, 816, 876, 896, 932, 939, 951, 969, 996, 1026, 1032, 1055, 1100, 1124, 1139, 1175, 1176, 1178, 1183]}, "dispersion_cm-1": {"(ζ, 0, 0)": {"ζ = 0": [0, 0, 0, 115, 120, 142, 153, 159, 176, 201, 204, 206, 227, 235, 298, 322, 372, 375, 395, 402, 407, 423, 440, 445, 463, 478, 487, 493, 493, 500, 536, 560, 561, 567, 591, 599, 602, 626, 629, 643, 654, 656, 661, 675, 740, 743, 748, 752, 760, 762, 800, 874, 890, 892, 925, 927, 938, 961, 998, 1059, 1079, 1092, 1120, 1121, 1123, 1157, 1178, 1180, 1262], "ζ = 1/2*": [103, 116, 145, 148, 152, 154, 175, 180, 190, 196, 201, 227, 232, 255, 323, 334, 334, 337, 400, 407, 424, 434, 436, 443, 458, 458, 487, 497, 518, 522, 530, 537, 561, 571, 579, 602, 607, 610, 636, 638, 648, 658, 666, 670, 671, 740, 767, 773, 777, 777, 798, 850, 887, 895, 914, 922, 975, 976, 997, 1001, 1081, 1082, 1105, 1124, 1142, 1149, 1170, 1172, 1245], "ζ = 1": [86, 98, 111, 126, 127, 133, 155, 176, 190, 196, 204, 214, 227, 235, 294, 302, 330, 374, 380, 385, 396, 420, 437, 444, 450, 474, 492, 501, 503, 525, 540, 548, 561, 573, 583, 594, 597, 628, 653, 653, 658, 660, 670, 674, 703, 741, 742, 749, 772, 781, 787, 876, 883, 887, 923, 936, 939, 963, 999, 1060, 1084, 1089, 1099, 1135, 1142, 1145, 1177, 1181, 1250]}, "(0, ζ, 0)": {"ζ = 0": [0, 0, 0, 115, 120, 142, 153, 159, 176, 201, 204, 206, 227, 235, 298, 322, 372, 375, 395, 402, 407, 423, 440, 445, 463, 478, 487, 493, 493, 500, 536, 560, 561, 567, 591, 599, 602, 626, 629, 643, 654, 656, 661, 675, 740, 743, 748, 752, 760, 762, 800, 874, 890, 892, 925, 927, 938, 961, 998, 1059, 1079, 1092, 1120, 1121, 1123, 1157, 1178, 1180, 1262], "ζ = 1/2*": [46, 82, 99, 117, 126, 139, 153, 154, 168, 198, 204, 210, 216, 270, 278, 322, 356, 375, 375, 396, 399, 429, 443, 443, 449, 470, 492, 498, 500, 520, 531, 551, 562, 570, 592, 594, 598, 628, 649, 649, 654, 655, 660, 675, 720, 742, 748, 749, 764, 774, 795, 875, 887, 889, 924, 934, 937, 962, 998, 1059, 1082, 1091, 1106, 1129, 1131, 1154, 1178, 1181, 1256], "ζ = 1": [86, 98, 111, 126, 127, 133, 155, 176, 190, 196, 204, 214, 227, 235, 294, 302, 330, 374, 380, 385, 396, 420, 437, 444, 450, 474, 492, 501, 503, 525, 540, 548, 561, 573, 583, 594, 597, 628, 653, 653, 658, 660, 670, 674, 703, 741, 742, 749, 772, 781, 787, 876, 883, 887, 923, 936, 939, 963, 999, 1060, 1084, 1089, 1099, 1135, 1142, 1145, 1177, 1181, 1250]}, "(0, 0, ζ)": {"ζ = 0": [0, 0, 0, 115, 120, 142, 153, 159, 176, 201, 204, 206, 227, 235, 298, 322, 372, 375, 395, 402, 407, 423, 440, 445, 463, 478, 487, 493, 493, 500, 536, 560, 561, 567, 591, 599, 602, 626, 629, 643, 654, 656, 661, 675, 740, 743, 748, 752, 760, 762, 800, 874, 890, 892, 925, 927, 938, 961, 998, 1059, 1079, 1092, 1120, 1121, 1123, 1157, 1178, 1180, 1262], "ζ = 1/4*": [95, 100, 124, 128, 142, 153, 157, 185, 187, 194, 202, 267, 292, 297, 301, 302, 347, 368, 382, 394, 429, 429, 438, 471, 472, 479, 505, 508, 511, 512, 548, 560, 576, 577, 590, 595, 600, 622, 623, 646, 651, 653, 682, 735, 743, 743, 744, 756, 756, 769, 784, 857, 887, 904, 930, 933, 942, 964, 999, 1054, 1058, 1074, 1120, 1122, 1122, 1165, 1178, 1179, 1232], "ζ = 1/2": [103, 133, 138, 140, 152, 183, 184, 191, 197, 200, 204, 253, 263, 267, 298, 308, 350, 353, 363, 384, 454, 456, 482, 491, 492, 492, 511, 513, 532, 558, 558, 560, 567, 573, 602, 606, 608, 620, 625, 626, 633, 660, 681, 725, 739, 743, 744, 752, 758, 762, 763, 811, 875, 907, 929, 937, 949, 963, 995, 1028, 1032, 1072, 1101, 1105, 1121, 1175, 1177, 1180, 1200]}}, "density_of_states": {"bin_width_cm-1": 100, "percent_of_modes": [0, 13, 7, 9, 10, 13, 11, 10, 4, 8, 5, 9, 1]}, "mean_frequency_cm-1": 609, "mean_frequency_by_element_cm-1": {"Na": 161, "B": 677}, "debye_temperature_of_the_mean_frequency_K": 1169, "widest_gap_cm-1": 0, "zero_point_energy_meV_per_atom": 113.3, "vibrational_free_energy_meV_per_atom": {"50 K": 113, "100 K": 113, "200 K": 109, "298 K": 101, "600 K": 49, "1000 K": -69}, "vibrational_entropy_J_per_K_mol_atoms": {"50 K": 0.3, "100 K": 1.8, "200 K": 5.9, "298 K": 10.3, "600 K": 22.3, "1000 K": 33.5}, "isochoric_heat_capacity_J_per_K_mol_atoms": {"50 K": 1.0, "100 K": 3.5, "200 K": 8.9, "298 K": 13.4, "600 K": 20.4, "1000 K": 23.1}, "isochoric_specific_heat_at_298_K_J_per_g_K": 1.08, "mean_on_site_force_constant_N_per_m": {"Na": 38, "B": 342}, "rms_displacement_along_one_axis_at_298_K_Å": {"Na": 0.122, "B": 0.066}, "rms_displacement_along_one_axis_at_0_K_Å": {"Na": 0.07, "B": 0.054}, "rms_displacement_by_axis_at_298_K_Å": {"Na": {"a": 0.125, "b": 0.126, "c": 0.115}, "B": {"a": 0.063, "b": 0.062, "c": 0.071}}}, "structure": {"cell": {"a": 5.677, "b": 18.62, "c": 4.128}, "sites": [["Na", "2a", 0, 0, 0], ["Na", "4i", 0, 0.3637, 0], ["B", "4j", 0, 0.2559, 0.5], ["B", "4l", 0, 0.5, 0.2011], ["B", "8n", 0, 0.1741, 0.208], ["B", "8q", 0.15, 0.1153, 0.5], ["B", "8q", 0.1557, 0.453, 0.5], ["B", "8q", 0.2289, 0.2024, 0.5]], "relaxed_in": "r²SCAN", "starting_structure": "a measured one from the Crystallography Open Database"}, "ground_state": {"method": "r²SCAN", "program": "dft", "energy_above_hull_meV_per_atom": 0, "magnetic_order": "none"}, "notes_on_the_results": {"notes": ["The zone's boundary is listed only where a wave doubles the cell. The softest mode there has 53% of its kinetic energy on Na and 47% on B, and moves the atoms mostly along c. Na moves furthest.", "The spectrum has no gap wider than 6 cm⁻¹."]}, "run_times": {"this_property": ["r²SCAN single point, 143 runs: from 17 s (23 atoms, 512 k-points) to 4.0 min (92 atoms, 128 k-points) on 16 vCPUs, summing to 3.5 h.", "phonopy, phonon spectrum and thermal properties from given force constants (23 atoms): 2 s on 4 vCPUs (AMD EPYC).", "phonopy, phonon density of states from given force constants (23 atoms): 2 s on 4 vCPUs (AMD EPYC).", "phonopy, phonon dispersion from given force constants (23 atoms): 1 s on 4 vCPUs (AMD EPYC).", "Together these used 56 vCPU-hours."]}}